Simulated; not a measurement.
{"series": "Loss of X from ScX2 as a radical, in the gas", "what_changes": "the ligand X", "about": "These values are gathered from the members' own records, and the series may have further members that aren't given here. A pair of members is compared in the methods that have both. The methods disagree on it if two put it in opposite orders, each by more than any stated margin, and it's otherwise too close to tell if one is within that margin. Signs are counted likewise. A percentage is null where the mean size is within the margin. Agreement between methods doesn't show that they're right.", "quantities": [{"quantity": "the reaction's enthalpy at 298 K, in kJ/mol", "methods_and_checks": ["Single points, in Gaussian bases, on PBE0-D3(BJ) structures, with shared vibrational and spin–orbit terms. CCSD(T) is in a triple-zeta basis, with MP2's correction to quadruple zeta. A member may never have been made. The check that follows covers only the members that are marked as within it. On 30 measured transition metals' bond enthalpies (nearly all to F, Cl or methyl, and none of them to Zr or Hf), ωB97M-V is off by a mean of 18 kJ/mol (4.8%), and passes the marks that were set beforehand."], "members": [{"member": "ScF2 (X = F)", "note": "In ωB97M-V, ScF is a mixture of spins (⟨S²⟩ is 0.35, against 0.00 for a pure singlet), and its energy isn't corrected for that. The methods disagree on the spin of ScF: the triplet is lower in PBE0-D3(BJ) and r²SCAN-D4. Every value is for the singlet.", "ωB97M-V": 618.3, "PBE0-D3(BJ)": 625.0, "r²SCAN-D4": 640.4, "ωB97M(2)": 626.4, "CCSD(T)": 614.9}, {"member": "ScCl2 (X = Cl)", "note": "In ωB97M-V, ScCl is a mixture of spins (⟨S²⟩ is 0.41, against 0.00 for a pure singlet), and its energy isn't corrected for that. The methods disagree on the spin of ScCl: the triplet is lower in PBE0-D3(BJ) and r²SCAN-D4 and ωB97M(2). Every value is for the singlet.", "ωB97M-V": 488.4, "PBE0-D3(BJ)": 496.9, "r²SCAN-D4": 502.8, "ωB97M(2)": 493.0, "CCSD(T)": 484.3}, {"member": "ScI2 (X = I)", "note": "In ωB97M-V, ScI is a mixture of spins (⟨S²⟩ is 0.50, against 0.00 for a pure singlet), and its energy isn't corrected for that. The methods disagree on the spin of ScI: the triplet is lower in PBE0-D3(BJ) and r²SCAN-D4 and ωB97M(2). Every value is for the singlet. The DFT code warned of ScI2 in CCSD(T) (reference not lowest), so that method's value is less sure.", "ωB97M-V": 344.6, "PBE0-D3(BJ)": 362.2, "r²SCAN-D4": 359.9, "ωB97M(2)": 365.7, "CCSD(T)": 362.0}], "agreement": {"margin": 4.0, "all methods": {"on_each_member's_sign": {"agree": 3, "disagree": 0}, "on_each_pair's_order": {"agree": 3, "disagree": 0}}, "PBE0-D3(BJ) against ωB97M-V": {"on_each_member's_sign": {"agree": 3, "disagree": 0}, "on_each_pair's_order": {"agree": 3, "disagree": 0}, "mean_difference": 10.9, "mean_absolute_difference_as_percent_of_the_mean_size": 2.3, "mean_absolute_difference_in_changes_between_members_as_percent_of_their_mean_size": 4.0}, "r²SCAN-D4 against ωB97M-V": {"on_each_member's_sign": {"agree": 3, "disagree": 0}, "on_each_pair's_order": {"agree": 3, "disagree": 0}, "mean_difference": 17.3, "mean_absolute_difference_as_percent_of_the_mean_size": 3.6, "mean_absolute_difference_in_changes_between_members_as_percent_of_their_mean_size": 2.8}, "ωB97M(2) against ωB97M-V": {"on_each_member's_sign": {"agree": 3, "disagree": 0}, "on_each_pair's_order": {"agree": 3, "disagree": 0}, "mean_difference": 11.3, "mean_absolute_difference_as_percent_of_the_mean_size": 2.3, "mean_absolute_difference_in_changes_between_members_as_percent_of_their_mean_size": 6.0}, "CCSD(T) against ωB97M-V": {"on_each_member's_sign": {"agree": 3, "disagree": 0}, "on_each_pair's_order": {"agree": 3, "disagree": 0}, "mean_difference": 3.3, "mean_absolute_difference_as_percent_of_the_mean_size": 1.7, "mean_absolute_difference_in_changes_between_members_as_percent_of_their_mean_size": 7.9}}}, {"quantity": "the length of the bond that breaks, in Å", "methods_and_checks": ["Relaxed in PBE0-D3(BJ), in the DFT code. On 33 measured gas-phase bond lengths, PBE0-D3(BJ) is off by a mean of 0.009 Å (0.5%), and passes the marks that were set beforehand."], "members": [{"member": "ScF2 (X = F)", "PBE0-D3(BJ)": 1.822}, {"member": "ScCl2 (X = Cl)", "PBE0-D3(BJ)": 2.284}, {"member": "ScI2 (X = I)", "PBE0-D3(BJ)": 2.669}]}]}